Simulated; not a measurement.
{"formula": "Sr(H2SO4)(HSO4)2", "space_group": "P-1", "property": "relaxed structure and formation energy", "method": {"name": "r²SCAN+rVV10", "program": "dft", "known_error": "On layered crystals in our tests, it missed measured formation enthalpies by 0.08 eV per atom and volumes by 1.9% on average. Its competing phases and elements may have used any of our builds. Put on one zero, their energies agreed within 0.13 meV per atom in nine of ten, but about one magnetic run in fifty ended in another state."}, "notes": ["A learned potential took the relaxation's first steps, and DFT finished it. No distortion of lower symmetry was looked for, except any that an order of spins or orbitals brings, so the crystal may be unstable against one.", "The hull is built from a list of measured and predicted phases of these elements, in the same method. Most of those were relaxed by a learned potential and then loosely by DFT, which in a few left the potential's cell as it was.", "The formation energy leaves out zero-point energy, which matters with so much hydrogen.", "A label such as H1 counts that element's sites, in the structure's order.", "Our list of phases has no other structure of this formula, so none was compared.", "The gap in r²SCAN+rVV10 is typically 20 to 30% too narrow, by our tests."], "structure": {"cell": {"a": 5.993, "b": 8.373, "c": 9.951, "alpha": 81.84, "beta": 83.31, "gamma": 70.78}, "sites": [["Sr", "2i", 0.0015, 0.2613, 0.4431], ["H", "2i", 0.011, 0.9782, 0.8695], ["H", "2i", 0.2525, 0.5859, 0.122], ["H", "2i", 0.4449, 0.2195, 0.6653], ["H", "2i", 0.4994, 0.1539, 0.0773], ["S", "2i", 0.1241, 0.2227, 0.0595], ["S", "2i", 0.3412, 0.99, 0.6812], ["S", "2i", 0.3839, 0.5417, 0.3191], ["O", "2i", 0.0127, 0.7141, 0.057], ["O", "2i", 0.0436, 0.3142, 0.177], ["O", "2i", 0.151, 0.0318, 0.1018], ["O", "2i", 0.1609, 0.9704, 0.6034], ["O", "2i", 0.1797, 0.4975, 0.3903], ["O", "2i", 0.2892, 0.9496, 0.828], ["O", "2i", 0.2995, 0.1854, 0.6524], ["O", "2i", 0.3413, 0.7233, 0.3315], ["O", "2i", 0.3793, 0.2118, 0.0082], ["O", "2i", 0.3987, 0.5157, 0.167], ["O", "2i", 0.3906, 0.5683, 0.6363], ["O", "2i", 0.4166, 0.0994, 0.3609]], "relaxed_in": "r²SCAN+rVV10", "before_relaxation": {"source": "a calculated one from the Materials Project", "space_group": "P-1", "cell": {"a": 6.041, "b": 8.574, "c": 10.39, "alpha": 81.47, "beta": 83.53, "gamma": 70.83}, "sites": [["Sr", "2i", 0.0022, 0.2612, 0.4406], ["H", "2i", 0.0074, 0.9775, 0.867], ["H", "2i", 0.2436, 0.5959, 0.1313], ["H", "2i", 0.441, 0.2205, 0.6552], ["H", "2i", 0.4992, 0.1523, 0.0849], ["S", "2i", 0.1235, 0.2242, 0.0648], ["S", "2i", 0.3381, 0.9924, 0.6779], ["S", "2i", 0.3822, 0.545, 0.324], ["O", "2i", 0.0113, 0.7051, 0.0472], ["O", "2i", 0.0435, 0.3055, 0.1819], ["O", "2i", 0.1511, 0.0342, 0.0985], ["O", "2i", 0.1584, 0.9711, 0.6036], ["O", "2i", 0.1805, 0.4987, 0.3931], ["O", "2i", 0.2868, 0.9563, 0.8202], ["O", "2i", 0.2952, 0.1859, 0.6452], ["O", "2i", 0.3436, 0.7216, 0.3412], ["O", "2i", 0.3797, 0.2141, 0.0183], ["O", "2i", 0.3897, 0.5276, 0.1757], ["O", "2i", 0.3908, 0.5658, 0.6377], ["O", "2i", 0.4206, 0.095, 0.3621]]}}, "values": {"formation_energy_eV_per_atom": -1.613, "energy_above_hull_meV_per_atom": 0, "cohesive_energy_eV_per_atom": 4.35, "band_gap_eV": 6.78, "gap_is_direct": false, "least_direct_gap_eV": 6.81, "density_g_per_cm3": 2.71, "volume_Å3_per_atom": 11.64, "magnetic_order": "none", "dimensions_of_bonding": 2, "is_polar": false, "nearest_neighbours_Å": {"H–O": 1.0, "S–O": 1.43, "Sr–O": 2.47}, "neighbours": {"Sr": "9 O at 2.47 to 2.85 Å", "H1, H2, H3 and H4": "1 O at 1.00 to 1.03 Å, facing 1 O at 1.51 to 1.62 Å (O–H···O 168 to 175°)", "S1, S2 and S3": "4 O at 1.43 to 1.56 Å", "O1 and O6": "1 S at 1.43 to 1.47 Å", "O2 and O8": "1 S at 1.44 to 1.48 Å and 1 Sr at 2.62 to 2.85 Å", "O3, O9 and O10": "1 H at 1.00 to 1.01 Å and 1 S at 1.53 to 1.55 Å", "O4 and O5": "1 S at 1.46 to 1.47 Å and 2 Sr at 2.51 to 2.67 Å", "O7": "1 H at 1.03 Å, 1 S at 1.56 Å and 1 Sr at 2.77 Å", "O11 and O12": "1 S at 1.44 Å and 1 Sr at 2.47 to 2.51 Å"}, "lowest_mixture_of_other_formulas": [{"formula": "H2SO4", "space_group": "P2_1/c", "share_of_atoms": 0.7, "formation_energy_eV_per_atom": -1.233, "structure_is_from": "the Materials Project"}, {"formula": "SrSO4", "space_group": "Pnma", "share_of_atoms": 0.3, "formation_energy_eV_per_atom": -2.486, "structure_is_from": "the Materials Project"}], "energy_above_that_mixture_meV_per_atom": -4}, "notes_on_the_results": {"notes": ["Through its 9 O, Sr shares edges with 2 Sr and 2 S, and corners with 5 S. Through its 4 O, S1 shares a corner with 1 Sr. Through their 4 O, S2 and S3 each share an edge with 1 Sr, and corners with 2 Sr.", "The strongest bonds, judged by their lengths, form layers, and the shortest contact between those is H–O at 1.62 Å. Between atoms other than H it is O–O at 2.62 Å.", "The formation energy is relative to fcc Sr (ferromagnetic in r²SCAN+rVV10, unlike the real metal; the moments lower that metal by about 8 meV per Sr atom), H₂ molecules, orthorhombic S₈ and O₂ molecules.", "The relaxed crystal is itself among the listed phases, one from the Materials Project, and the Materials Project or the COD lists a sample in its space group.", "No moments survive from a start with parallel spins.", "The band gap is indirect, from the zone-boundary point k = (0.5, 0.5, 0.5) to Γ. The least direct gap lies at Γ. Here k is in the reciprocal axes of the conventional cell."]}, "run_times": {"relaxation_and_ground_state": ["The learned potential PET-MAD, first guess at the structure, which DFT may not use (40 atoms): 28 s on 4 vCPUs (AMD EPYC).", "r²SCAN+rVV10 single point (40 atoms, 24 k-points, spin-polarised): 14 s on 16 vCPUs (AMD EPYC).", "r²SCAN+rVV10 relaxation, 2 runs (40 atoms): 31 s (24 k-points, 12 steps) and 34 s (96 k-points, 2 steps) on 16 vCPUs (AMD EPYC).", "r²SCAN+rVV10 single point with band energies, 2 runs (40 atoms, 24 k-points): 15 s (bands at 38 k-points) and 26 s (bands at 90 k-points) on 16 vCPUs (AMD EPYC).", "Together these used 34 vCPU-minutes."]}}